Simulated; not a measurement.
{"material": "MgIr₂ on 6H-SiC(0001)", "family": "contacts to silicon carbide", "design": {"semiconductor": "6H-SiC", "face": "(0001)", "contact": "MgIr2"}, "name": "MgIr₂ on 6H-SiC(0001)", "semiconductor": "6H-SiC", "semiconductor_face": "(0001)", "contact": "MgIr2", "contact_structure": "relaxed from COD 7222586", "contact_space_group": "P6_3/mmc", "spin": "none, so any magnetic order is left out", "terminating_element": null, "segregated_element": null, "method": "Periodic cells of alternating semiconductor and contact, each with two interfaces and its own orientation of the contact, which takes the strain. The learned potential PET-MAD chose each cell's endings and arrangement. Our DFT code then relaxed all but the semiconductor's middle in r²SCAN (PAW, 480 eV). A barrier joins r²SCAN's Fermi level to the bulk's HSE06 band edges through the electrostatic potential in that middle, with spin–orbit coupling in the valence edge. It is the named face's, and the interface energy is the mean of that face's and the opposite one's. The interface energy is against the bulk semiconductor and the strained contact, whose strain energy is the learned potential's, at the chemical potentials given, which are in the middle of any range that is left free, and against the pure element for any added atoms. That with no reservoir has each cell at the potentials that favour it least, of those that the two crystals allow. A relaxation has settled once its forces are under 0.12 eV/Å and the next step promises under 0.03 eV, or once they are under 0.35 eV/Å and two steps have gained under 0.03 eV.", "check_against_measurements": {"summary": "This method failed its comparison with measurements on such contacts. Against 8 published barriers of cleanly laid or reacted contacts on bare 6H-SiC, it was 0.39 eV off (root mean square), and 0.18 eV too high on average. Seven more, on oxygen-covered 3C-SiC, were 0.71 eV too low. Over all 15, the difference between two contacts was 0.51 eV off, which is worse than the 0.41 eV of predicting none, and had the right sign in only 12 of 23 pairs that differ by 0.2 eV or more. Most compounds, and interface energies, are unchecked. The calculated gaps are 0.11 to 0.14 eV under the measured ones in Hara's thesis (Kyoto University). So these values are this method's, and aren't known to be a real contact's.", "properties": {}}, "notes": ["with one cell, the barrier is that of the arrangement found, and another search could give a different one", "on this polar face the barrier is rough, as the potential's slope in the semiconductor's middle is followed in a straight line to the face", "every interface is clean and at 0 K; the search lets the outer 3 to 4 Å of each crystal mix, which for a reactive metal can take up most or all of the contact, as that may be only 11 Å thick", "the search is short and can miss the lowest arrangement, and the barriers have no image lowering or band bending", "the k-mesh is shifted to leave out the zone's centre, so states at a band's very edge aren't sampled; a negative barrier means that the Fermi level lies in the band, and its size is rough", "VASP supplied the band edges' small steps from the k-mesh to the true extrema, and the spin–orbit shift", "the search could add or remove outer atoms, so the element that meets the contact needn't be the one that usually ends this face"], "electron_barrier_eV": 1.37, "hole_barrier_eV": 1.54, "hse06_band_gap_eV": 2.91, "interface_energy_J_per_m2": 0.89, "interface_energy_with_no_reservoir_J_per_m2": 1.23, "values_are": "means over the cells", "cells_without_a_result": 0, "barrier_standard_error_eV": 0.27, "barrier_standard_error_is": "from the 0.27 eV by which such a contact's cells usually scatter", "chemical_potentials_against_the_elements_eV": {"Si": -0.36, "C": -0.36, "Mg": -0.48, "Ir": -0.24}, "cells": [{"contact_face": "(0001)", "contact_strains_percent": [3.2, 3.2], "area_angstrom2": 24.6, "formula": "C24Ir16Mg8Si27", "electron_barrier_eV": 1.37, "hole_barrier_eV": 1.54, "interface_energy_J_per_m2": 0.89, "rough_electron_barrier_at_the_opposite_face_eV": 0.89, "k_mesh": [6, 6, 1], "largest_force_eV_per_angstrom": 0.087, "relaxation_settled": true, "thickest_mixed_layer_angstrom": 0.0, "contact_atoms": 24, "contact_atoms_over_3.6_angstrom_from_the_semiconductors": 17, "structure_from_the_learned_potential": {"lattice_angstrom": [[0.0, 5.329, 0.0], [-4.615, -2.664, 0.0], [-1.535, -2.64, 38.194]], "species": ["Mg", "Ir", "Mg", "Ir", "Ir", "Ir", "Si", "Si", "Si", "C", "C", "C", "Si", "Si", "Si", "C", "C", "C", "Si", "Si", "Si", "C", "C", "C", "Si", "Si", "Si", "C", "C", "C", "Si", "Si", "Si", "C", "C", "C", "Si", "Si", "Si", "C", "C", "C", "Si", "Si", "Si", "C", "C", "C", "Si", "Si", "Si", "C", "C", "C", "Si", "Si", "Si", "Mg", "Ir", "Mg", "Ir", "Ir", "Ir", "Mg", "Ir", "Mg", "Ir", "Ir", "Ir", "Mg", "Ir", "Mg", "Ir", "Ir", "Ir"], "cartesian_positions_angstrom": [[-3.079, -0.006, -13.796], [-1.543, 2.656, -13.386], [-0.003, -0.001, -12.956], [-2.701, -1.561, -11.236], [-1.912, 1.104, -11.232], [-4.615, 0.452, -11.235], [-0.012, 1.423, -9.726], [-1.228, 4.602, -9.725], [-3.377, 1.961, -9.726], [-1.518, 4.444, -7.866], [-0.008, 1.757, -7.866], [-3.092, 1.791, -7.865], [-3.078, -0.001, -7.273], [-1.54, 2.664, -7.255], [-4.616, 2.665, -7.181], [-3.078, -0.0, -5.366], [-0.001, -0.001, -5.316], [-1.539, 2.664, -5.357], [0.0, 1.782, -4.716], [-1.545, 4.439, -4.716], [-3.072, 1.772, -4.716], [0.0, 1.776, -2.831], [-1.538, 4.441, -2.831], [-3.077, 1.776, -2.831], [-1.538, 0.888, -2.204], [-3.077, -1.776, -2.204], [0.0, 3.553, -2.204], [-1.538, 0.888, -0.317], [-3.077, -1.776, -0.317], [0.0, 3.553, -0.317], [-3.077, 0.0, 0.314], [0.0, 0.0, 0.314], [-1.538, 2.664, 0.314], [-3.077, 0.0, 2.206], [0.0, 0.0, 2.206], [-1.538, 2.664, 2.206], [-1.538, 0.888, 2.831], [-3.077, -1.776, 2.831], [0.0, 3.553, 2.831], [-1.544, 0.884, 4.722], [-3.077, -1.768, 4.722], [0.006, 3.55, 4.722], [-0.016, 1.77, 5.347], [-1.525, 4.431, 5.348], [-3.075, 1.794, 5.347], [-3.074, 1.806, 7.241], [-0.028, 1.766, 7.241], [-1.514, 4.425, 7.242], [-3.077, 0.0, 7.74], [-4.615, 2.666, 7.913], [-1.54, 2.666, 7.935], [-3.077, -0.001, 9.533], [-4.615, 2.665, 9.882], [-1.539, 2.665, 9.969], [-1.665, -0.756, 10.456], [-4.438, -0.842, 10.456], [-3.126, 1.601, 10.456], [-1.542, 2.671, 12.422], [-3.078, 0.006, 12.447], [-0.01, 5.338, 13.296], [-2.277, 1.374, 14.68], [-2.303, 3.949, 14.684], [-0.056, 2.682, 14.684], [-0.007, 5.334, 16.182], [-3.082, 0.011, 16.697], [-1.542, 2.676, 17.242], [-1.464, 0.011, 18.73], [-3.889, 1.413, 18.73], [-3.891, -1.385, 18.732], [-1.543, 2.675, 20.203], [-3.077, 0.008, 20.748], [-4.616, 2.674, 21.342], [-2.276, 3.941, 22.762], [-2.272, 1.406, 22.769], [-0.078, 2.675, 22.769]]}, "structure_relaxed_in_r2scan": {"lattice_angstrom": [[0.0, 5.329, 0.0], [-4.615, -2.664, 0.0], [-1.542, -2.644, 38.243]], "species": ["Mg", "Ir", "Mg", "Ir", "Ir", "Ir", "Si", "Si", "Si", "C", "C", "C", "Si", "Si", "Si", "C", "C", "C", "Si", "Si", "Si", "C", "C", "C", "Si", "Si", "Si", "C", "C", "C", "Si", "Si", "Si", "C", "C", "C", "Si", "Si", "Si", "C", "C", "C", "Si", "Si", "Si", "C", "C", "C", "Si", "Si", "Si", "C", "C", "C", "Si", "Si", "Si", "Mg", "Ir", "Mg", "Ir", "Ir", "Ir", "Mg", "Ir", "Mg", "Ir", "Ir", "Ir", "Mg", "Ir", "Mg", "Ir", "Ir", "Ir"], "cartesian_positions_angstrom": [[-3.074, -0.004, -13.854], [-1.541, 2.658, -13.314], [0.005, -0.002, -12.944], [-2.674, -1.533, -11.218], [-1.962, 1.111, -11.228], [-4.613, 0.415, -11.218], [-0.038, 1.395, -9.725], [-1.194, 4.597, -9.722], [-3.389, 1.997, -9.724], [-1.518, 4.442, -7.865], [-0.009, 1.756, -7.867], [-3.09, 1.792, -7.867], [-3.078, -0.001, -7.278], [-1.539, 2.663, -7.258], [-4.615, 2.663, -7.178], [-3.077, -0.0, -5.367], [-0.0, -0.001, -5.313], [-1.539, 2.664, -5.356], [0.0, 1.782, -4.716], [-1.545, 4.438, -4.716], [-3.072, 1.772, -4.716], [0.0, 1.776, -2.831], [-1.538, 4.441, -2.831], [-3.077, 1.776, -2.831], [-1.538, 0.888, -2.204], [-3.077, -1.776, -2.204], [0.0, 3.553, -2.204], [-1.538, 0.888, -0.317], [-3.077, -1.776, -0.317], [0.0, 3.553, -0.317], [-3.077, 0.0, 0.314], [0.0, 0.0, 0.314], [-1.538, 2.664, 0.314], [-3.077, 0.0, 2.206], [0.0, 0.0, 2.206], [-1.538, 2.664, 2.206], [-1.538, 0.888, 2.831], [-3.077, -1.776, 2.831], [0.0, 3.553, 2.831], [-1.545, 0.883, 4.716], [-3.078, -1.768, 4.716], [0.007, 3.55, 4.716], [-0.017, 1.77, 5.344], [-1.524, 4.43, 5.345], [-3.074, 1.795, 5.345], [-3.072, 1.806, 7.231], [-0.026, 1.766, 7.231], [-1.516, 4.424, 7.231], [-3.076, 0.001, 7.734], [-4.614, 2.665, 7.911], [-1.537, 2.666, 7.938], [-3.076, 0.002, 9.517], [-4.614, 2.666, 9.86], [-1.538, 2.666, 9.956], [-1.662, -0.749, 10.446], [-4.433, -0.848, 10.448], [-3.132, 1.602, 10.447], [-1.54, 2.673, 12.387], [-3.073, 0.005, 12.441], [-0.009, 5.342, 13.282], [-2.256, 1.351, 14.667], [-2.333, 3.926, 14.674], [-0.052, 2.728, 14.664], [-0.01, 5.334, 16.202], [-3.079, 0.012, 16.697], [-1.547, 2.663, 17.271], [-1.485, -0.009, 18.763], [-3.897, 1.385, 18.762], [-3.88, -1.376, 18.766], [-1.549, 2.661, 20.253], [-3.081, 0.008, 20.806], [-4.619, 2.673, 21.37], [-2.292, 3.95, 22.869], [-2.263, 1.38, 22.876], [-0.057, 2.703, 22.869]]}}], "notes_on_the_results": {"notes": ["the search could add or remove atoms at the chemical potentials given, as if from a reservoir, and the interface energy includes what that gained; had the two crystals been their only source, with pure elements left over, the same cells would give 1.23 J/m², or less if those elements reacted in turn"]}, "run_times": ["structure search with the learned potential PET-MAD (75 atoms): 606 s on 16 vCPUs (AMD EPYC).", "r²SCAN relaxation in our DFT code (75 atoms): 154 s on 16 vCPUs (Intel Xeon).", "r²SCAN single point in our DFT code (75 atoms): 332 s on 16 vCPUs (Intel Xeon)."]}